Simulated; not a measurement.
{"formula": "LaIrF6", "space_group": "Fm-3m", "property": "dielectric response", "method": {"name": "r²SCAN perturbation theory, at 0 K", "program": "dft", "known_error": "In our tests against measurements, in r²SCAN, electronic permittivities under 5, in transition metals' compounds, were typically 10% off (4 crystals), and static ones under 20 were 4% off (85, mostly measured at room temperature)."}, "notes": ["The indices and the reflectance, at normal incidence, hold well below the gap and above the vibrations, and the polarisability is by Clausius and Mossotti's relation.", "Tensors have x along a and y in the plane of a and b, and a Born tensor is that of the atom at its site's listed position, with a row for each direction of the field.", "The listed frequencies are harmonic, at Γ and transverse, with each degenerate set given once, and a negative one is imaginary. Stability away from Γ wasn't calculated.", "The values leave out spin–orbit coupling.", "The remaining notes are on the crystal's structure and ground state.", "In our tests on compounds of Rh, Ir, Pd, Pt or Au with oxygen or a halogen, the gap in r²SCAN was typically 30 to 50% narrower than HSE06's, which may itself be too wide.", "With spin–orbit coupling a gap in r²SCAN is usually too narrow, so it needn't be nearer the real one than the gap without."], "caution": "Some of these results are doubtful; see the notes after them.", "values": {"static_permittivity": 4.87, "electronic_permittivity": 2.35, "ionic_permittivity": 2.52, "refractive_index": 1.53, "principal_refractive_indices": [1.534, 1.534, 1.534], "birefringence": 0.0, "reflectance_below_the_gap": 0.044, "electronic_polarisability_Å3_per_formula_unit": 12.0, "static_permittivity_tensor": [[4.87, 0, 0], [0, 4.87, 0], [0, 0, 4.87]], "electronic_permittivity_tensor": [[2.35, 0, 0], [0, 2.35, 0], [0, 0, 2.35]], "born_charges_e": [{"site": "La", "mean": 4.41}, {"site": "Ir", "mean": 2.84}, {"site": "F", "mean": -1.21, "tensor": [[-2.77, 0, 0], [0, -0.42, 0], [0, 0, -0.42]]}], "infrared_active_frequencies_cm-1": [166, 242, 494], "permittivity_that_each_adds": [1.38, 0.02, 1.12], "other_optical_frequencies_cm-1": [-23, 165, 197, 569, 635], "highest_polar_longitudinal_frequency_cm-1": 606}, "structure": {"cell": {"a": 8.646}, "sites": [["La", "4a", 0, 0, 0], ["Ir", "4b", 0.5, 0.5, 0.5], ["F", "24e", 0.2685, 0, 0]], "relaxed_in": "r²SCAN", "starting_structure": "a calculated one from the Alexandria database"}, "ground_state": {"method": "r²SCAN", "program": "dft", "energy_above_hull_meV_per_atom": 105, "magnetic_order": "none"}, "notes_on_the_results": {"notes": ["Of the 2.52 that the ions add to the mean permittivity, 1.38 comes from the vibration at 166 cm⁻¹ (kinetic energy 61% La and 29% F) and 1.12 from that at 494 cm⁻¹ (86% F and 14% Ir).", "The lowest optical vibration's kinetic energy is 100% F, and the highest one's 100% F.", "The lowest frequency is too near zero to tell whether the crystal would distort, since for such a vibration a real one under 29 cm⁻¹ can't be told from an imaginary one.", "The structure's symmetry forbids piezoelectricity."]}, "run_times": {"this_property": ["r²SCAN DFPT Γ-point phonons, permittivity and Born charges with their ground state (8 atoms, 5×5×5 k-mesh, further k-points of its own for the field's response): 16 s on 16 vCPUs (Intel Xeon)."]}}